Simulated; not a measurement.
{"formula": "Sr2PbI6", "space_group": "C2/m", "property": "refractive index and optical absorption", "method": {"name": "r²SCAN+rVV10 by independent particles, moved to HSE06's gap, without excitons, local fields, phonons or spin–orbit coupling", "program": "dft", "known_error": "In our tests on 54 crystals with direct gaps over 1.2 eV, it missed the refractive index measured below the gap by 3% on average, while Abbe numbers were about a quarter too high, and absorption near the edge was often only half the measured."}, "notes": ["Local fields would lower the index and the absorption most for light polarised perpendicular to its layers. In our tests on four layered semiconductors, that index less the one within the layers was 0.2 to 0.6 too high, so a large birefringence may be half the real one, and a small one many times too small or of the wrong sign. If p, d or f levels of Pb and I form a band edge, spin–orbit coupling mixes them, which can brighten a weak or forbidden transition, though not one that parity forbids, and can shrink the spread between polarisations.", "The onsets share the error of HSE06's gap. In our tests on ten halides of Tl or Pb, HSE06 without spin–orbit coupling missed the measured gap by 0.3 eV on average, either way.", "In our tests on five halides of Tl or Pb, HSE06's gap with the coupling was 0.4 to 1.0 eV narrower than the measured one.", "Coordinates of k are in the reciprocal axes of the conventional cell.", "The remaining notes are on the crystal's structure and ground state.", "Without spin–orbit coupling, the gap in r²SCAN+rVV10 of a halide of Tl or Pb is typically about 10% too narrow.", "With spin–orbit coupling a gap in r²SCAN+rVV10 is usually too narrow, so it needn't be nearer the real one than the gap without."], "caution": "Some of these results are doubtful; see the notes after them.", "values": {"refractive_index_at_long_wavelengths": 2.07, "electronic_permittivity": 4.26, "refractive_index_at_589_nm": 2.16, "refractive_index_at_589_nm_by_polarisation": {"at 37° from c": 2.13, "at 44° from a": 2.16, "along b": 2.18}, "birefringence_at_long_wavelengths": 0.039, "birefringence_at_589_nm": 0.048, "abbe_number": 15, "onset_of_direct_absorption_at_1_per_μm_eV": 3.78, "onset_above_band_gap_eV": 0.16, "onset_of_direct_absorption_at_10_per_μm_eV": 4.39, "direct_absorption_at_589_nm_per_μm": 0, "efficiency_of_an_ideal_solar_cell_0.5_μm_thick_by_direct_absorption_percent": 0.3}, "structure": {"cell": {"a": 19.457, "b": 4.696, "c": 8.848, "beta": 97.9}, "sites": [["Sr", "4i", 0.3339, 0, 0.6708], ["Pb", "2a", 0, 0, 0], ["I", "4i", 0.1676, 0, 0.0717], ["I", "4i", 0.1642, 0, 0.5865], ["I", "4i", 0.5036, 0, 0.7472]], "relaxed_in": "r²SCAN+rVV10", "starting_structure": "a calculated one from the Alexandria database"}, "ground_state": {"method": "r²SCAN+rVV10", "program": "dft", "energy_above_hull_meV_per_atom": 10, "magnetic_order": "none"}, "notes_on_the_results": {"notes": ["Every transition is moved up by 0.40 eV, which makes the least direct gap 3.74 eV, as in HSE06. The band gap in HSE06 is 3.62 eV, and without phonons nothing is absorbed between the two.", "The transition across r²SCAN+rVV10's least direct gap, at the zone-boundary point k = (1, 0, −0.5), is weak: its Kane energy 2|p|²/m is 0.67 eV, as a mean over polarisations. The first transition at that point whose mean Kane energy is 1 eV or more lies 0.54 eV higher.", "Some polarisation reaches 1 per μm at 3.74 eV, and each has done so by 4.14 eV. But they don't all reach it at once until 4.36 eV.", "Up to 11 eV, the mean ε₂, smoothed by 0.1 eV, has peaks of 7.0 at 4.6 eV, 7.6 at 5.1 eV and 5.6 at 7.8 eV.", "Spin–orbit coupling, which is left out, narrows the least direct gap by 0.71 eV, and may move the onsets by as much. A solar cell's efficiency could be far from this one."]}, "run_times": {"this_property": ["HSE06 single point with band energies (9 atoms, 15 k-points, bands at 6 k-points): 15 s on 16 vCPUs (Intel Xeon).", "r²SCAN+rVV10 single point with independent-particle optics (9 atoms, 48 k-points, 144 bands, k·p interpolation between the k-points): 3.0 min on 4 vCPUs (Intel Xeon).", "r²SCAN+rVV10 single point with independent-particle optics (9 atoms, 48 k-points, 1 k-point for the optics, 36 empty bands): 83 s on 4 vCPUs (Intel Xeon).", "Together these used 22 vCPU-minutes."]}}